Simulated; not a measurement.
{"formula": "C5H6AgN3O2", "space_group": "Fdd2", "property": "effective masses", "method": {"name": "r²SCAN+rVV10 without spin–orbit coupling or phonons, as the bare bands' conductivity masses, averaged over each edge's carriers at 300 K", "program": "The DFT code and BoltzTraP2 26.3.1"}, "notes": ["The layers lie in the ac plane.", "A carrier's mass is the harmonic mean over directions.", "The distance to the next band is the least at one k-point, among the states within 0.1 eV of the edge.", "Values are capped at 50 mₑ. A heavier mass is only rough, and the interpolation's noise can make it far too light.", "Coordinates of k are in the reciprocal axes of the conventional cell.", "The remaining notes are on the crystal's structure and ground state.", "r²SCAN+rVV10 puts Cu's and Ag's filled d levels too high, so such a compound's gap is typically 0.6 to 1.1 eV too narrow, and can close."], "caution": "Some of these results are doubtful; see the notes after them.", "structure": {"cell": {"a": 28.34, "b": 29.376, "c": 3.558}, "sites": [["Ag", "16b", 0.0045, 0.1263, -0.0015], ["C", "16b", 0.0633, 0.2353, 0.1324], ["C", "16b", 0.0665, 0.3131, 0.9343], ["C", "16b", 0.0926, 0.3548, 0.8315], ["C", "16b", 0.1122, 0.0149, 0.6066], ["C", "16b", 0.1113, 0.1132, 0.7018], ["O", "16b", 0.0227, 0.3151, 0.9764], ["O", "16b", 0.0875, 0.4251, 0.5844], ["N", "16b", 0.0679, 0.388, 0.6582], ["N", "16b", 0.0736, 0.1197, 0.8148], ["N", "16b", 0.0901, 0.274, 0.9911], ["H", "16b", 0.0375, 0.2468, 0.3375], ["H", "16b", 0.0441, 0.2183, 0.9051], ["H", "16b", 0.0877, 0.211, 0.2582], ["H", "16b", 0.0865, 0.0151, 0.8348], ["H", "16b", 0.1021, 0.0398, 0.3959], ["H", "16b", 0.1116, 0.4811, -0.0203]], "relaxed_in": "r²SCAN+rVV10", "starting_structure": "a measured one from the Crystallography Open Database"}, "values": {"electron_mass_mₑ": 4.4, "electron_masses_by_direction_mₑ": {"along a": 2.3, "along c": 4.4, "along b": "over 50"}, "electron_mass_within_layers_mₑ": 3.0, "electron_density_of_states_mass_mₑ": 5.3, "effective_density_of_conduction_states_at_300_K_per_cm3": 3e+20, "conduction_bottom_at": "zone-boundary point k = (0.5, 0.5, 0.5)", "distance_to_the_next_conduction_band_eV": 0.0, "hole_mass_mₑ": 8.0, "hole_masses_by_direction_mₑ": {"along c": 4.6, "along a": 7.2, "along b": "over 50"}, "hole_mass_within_layers_mₑ": 5.6, "hole_density_of_states_mass_mₑ": 7.7, "effective_density_of_valence_states_at_300_K_per_cm3": 5.3e+20, "valence_top_at": "zone-boundary point k = (0.5, 0.5, 0.5)", "distance_to_the_next_valence_band_eV": 0.0}, "ground_state": {"method": "r²SCAN+rVV10", "program": "dft", "energy_above_hull_meV_per_atom": 398, "magnetic_order": "none"}, "notes_on_the_results": {"notes": ["Electrons, whose edge lies at the zone-boundary point k = (0.5, 0.5, 0.5): 2.27 mₑ along a, 4.36 along c and 65 along b, with a harmonic mean of 4.38. Within the layers the mass runs from 2.27 mₑ along a to 4.36 along c, with a harmonic mean of 2.99. Their density-of-states mass, with all bands and valleys, is 5.28 mₑ. At the edge's own wavevector, the next band lies 0.17 eV higher. Among the states within 0.1 eV of the edge, that vertical distance falls to zero.", "Holes, whose edge lies at the zone-boundary point k = (0.5, 0.5, 0.5): 4.59 mₑ along c, 7.20 along a and 53 along b, with a harmonic mean of 7.99. Within the layers the mass runs from 4.59 mₑ along c to 7.20 along a, with a harmonic mean of 5.61. Their density-of-states mass, with all bands and valleys, is 7.66 mₑ. At the edge's own wavevector, the next band lies 0.06 eV lower. Among the states within 0.1 eV of the edge, that vertical distance falls to zero.", "The gap of these bands, 1.80 eV, is well under HSE06's with spin–orbit coupling, 3.03, so their edges may be other states than the real ones, or have other shapes.", "The remaining notes are on the crystal's structure and ground state.", "Its volume ends 5% smaller than in the measured structure from which it began. The calculation leaves out thermal and zero-point expansion."], "on_the_method": {"known_error": "We have no test on bands as narrow as its electrons' and holes', whose masses depend strongly on the functional, and whose real carriers often hop as small polarons."}}, "run_times": {"this_property": ["r²SCAN+rVV10 single point with band energies, 7 runs (68 atoms, 20 k-points): from 19 s (bands at 1 k-point) to 6.2 min (bands at 320 k-points) on 16 vCPUs (AMD EPYC), summing to 17 min.", "BoltzTraP2, band interpolation and Boltzmann transport (68 atoms, 8 bands, 346 irreducible k-points): 12 s on 4 vCPUs (AMD EPYC).", "Together these used 4.4 vCPU-hours."]}}